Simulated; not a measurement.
{"formula": "TlCoFe2Cl8", "space_group": "P-1", "property": "Mössbauer parameters", "of": {"nucleus": "57Fe"}, "method": {"name": "r²SCAN+rVV10", "program": "dft", "known_error": ""}, "notes": ["The parameters are for atoms at rest. Velocities are for the γ ray of 14.41 keV. They are calculated without the U, on the structure and in the magnetic order that r²SCAN+U+rVV10 gave. The splitting has the sign of eQVzz, for the excited level's tabulated quadrupole moment Q of +160 mb (Stone, IAEA, INDC(NDS)-0833, 2021).", "The isomer shift is against α-iron, at room temperature, from the density at the nucleus by a straight line that is fitted to the measured shifts of 37 sites. It puts iron(III) oxides about 0.1 mm/s too high, and high-spin iron(II) salts as much too low. A negative field opposes the moment. The field isn't given as a value for a crystal with a gap, or with O, S, F, Cl or Br, since in high-spin iron(III) salts the functional gives only about 55% of the measured one, and in high-spin iron(II) salts the orbital and dipolar parts, which are left out, can cancel most of it.", "Spin–orbit coupling is left out, which can move the gradients at and beside Tl. In our tests it moved some heavy elements' by next to nothing, and Bi's in Bi₂Se₃ by over half.", "The gradients are those of the magnetic state, whose order, uneven filling of the orbitals or slight distortion can give a site a gradient or an asymmetry that the structure's symmetry forbids.", "The remaining notes are on the crystal's structure and ground state.", "The crystal's structure is within 0.1 Å of space group C2/m.", "r²SCAN+U+rVV10 can choose the wrong magnetic order, or give one to a crystal that really has none.", "With a U, an order of the d orbitals can distort a crystal far more than it really does."], "caution": "The crystal's structure or ground state is in some doubt; see the notes after the results.", "values": {"sites": {"Fe": {"isomer_shift_mm_per_s": 0.56, "quadrupole_splitting_mm_per_s": 1.63, "Vzz_1e21_V_per_m2": 9.44, "asymmetry": 0.49, "Vzz_axis": "at 53° to its shortest bond (to Cl)", "contact_hyperfine_field_T": null, "spin_moment_in_atomic_sphere_μB": 3.6}}}, "structure": {"cell": {"a": 6.078, "b": 6.127, "c": 8.919, "alpha": 82.49, "beta": 82.26, "gamma": 69.6}, "sites": [["Tl", "1a", 0, 0, 0], ["Co", "1b", 0, 0, 0.5], ["Fe", "2i", 0.3906, 0.3914, 0.2852], ["Cl", "2i", 0.2112, 0.724, 0.702], ["Cl", "2i", 0.2387, 0.2389, 0.503], ["Cl", "2i", 0.2741, 0.7868, 0.2974], ["Cl", "2i", 0.3192, 0.3133, 0.0646]], "relaxed_in": "r²SCAN+U+rVV10 (U = 2.3 eV on Co and 2.5 eV on Fe)", "starting_structure": "a calculated one from the Alexandria database"}, "ground_state": {"method": "r²SCAN+U+rVV10", "program": "dft", "energy_above_hull_meV_per_atom": 91, "magnetic_order": "ferrimagnetic", "kind_of_order_is_decided_in_this_method": false}, "notes_on_the_results": {"notes": ["At Fe the calculation gives a contact hyperfine field of −17.1 T.", "By Löwdin's projections, Fe's d orbitals hold 6.18 electrons, and dxy + dx²−y² − (dxz + dyz)/2 − dz² is +0.41, with z along the axis of Vzz. These counts move charge from anions to cations, so they compare only between sites with like neighbours, and to about 0.03 electron. A positive imbalance makes Vzz more positive, but uneven p orbitals, which aren't counted, often outweigh it.", "The remaining notes are on the crystal's structure and ground state.", "The crystal's relaxation began in space group C2/m with 12 atoms in the primitive cell, and didn't keep that symmetry.", "The magnetic order is undecided, since the lowest states are too close to rank with confidence.", "The electrons with a U may settle in several states, and this is the lowest that a search found in this cell.", "The ground state's Fermi level lies about 0.2 eV above a gap of about 1.0 eV, with 1 electron between them for every 12 atoms, and about 0.2 eV below a gap of about 1.5 eV, with 1 hole between them for every 12 atoms.", "The crystal comes out as a metal with its U, which suits insulators: a U favours moments, and an order of charges or orbitals that would open a gap can be missed."]}, "run_times": {"this_property": ["r²SCAN+rVV10 single point, 3 runs (12 atoms, spin-polarised): from 30 s (32 k-points) to 2.7 min (320 k-points) on 16 vCPUs (Intel Xeon), summing to 5.1 min.", "r²SCAN+rVV10 single point with electric field gradients, 2 runs (12 atoms, spin-polarised): 4.8 min (660 k-points) and 6.2 min (320 k-points) on 16 vCPUs (Intel Xeon).", "Together these used 4.3 vCPU-hours."]}}